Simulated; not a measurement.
{"formula": "RbSnI3", "space_group": "Pnma", "property": "refractive index and optical absorption", "method": {"name": "r²SCAN+rVV10 by independent particles, moved to HSE06's gap, without excitons, local fields, phonons or spin–orbit coupling", "program": "dft", "known_error": "In our tests on 54 crystals with direct gaps over 1.2 eV, it missed the refractive index measured below the gap by 3% on average, while Abbe numbers were about a quarter too high, and absorption near the edge was often only half the measured."}, "notes": ["If p, d or f levels of I form a band edge, spin–orbit coupling mixes them, which can shrink the spread between polarisations.", "The onsets share the error of HSE06's gap. In our tests on 31 oxides and halides of Zn, Cd, Ga, In, Ge, Sn or Sb, HSE06's gap was nearly always narrower than the measured one, by 0.55 eV on average.", "If this is a halide perovskite, its gap with the coupling is far too narrow: in our tests by 0.5 eV with germanium, and in static cubic cells by 1.1 to 2.1 with tin and 1.5 with lead.", "Coordinates of k are in the reciprocal axes of the conventional cell.", "The remaining notes are on the crystal's structure and ground state.", "The gap of a halide in r²SCAN+rVV10 is typically 25 to 35% too narrow, by our tests.", "With spin–orbit coupling a gap in r²SCAN+rVV10 is usually too narrow, so it needn't be nearer the real one than the gap without."], "caution": "Some of these results are doubtful; see the notes after them.", "structure": {"cell": {"a": 10.176, "b": 4.698, "c": 17.258}, "sites": [["Rb", "4c", 0.0864, 0.25, 0.1715], ["Sn", "4c", 0.3403, 0.25, 0.9398], ["I", "4c", 0.1972, 0.25, 0.7883], ["I", "4c", 0.3395, 0.25, 0.5053], ["I", "4c", 0.4708, 0.25, 0.1203]], "relaxed_in": "r²SCAN+rVV10", "starting_structure": "a measured one from the Crystallography Open Database"}, "values": {"refractive_index_at_long_wavelengths": 2.31, "electronic_permittivity": 5.33, "refractive_index_at_589_nm": 2.51, "refractive_index_at_589_nm_by_polarisation": {"along a": 2.47, "along b": 2.57, "along c": 2.48}, "birefringence_at_long_wavelengths": 0.082, "birefringence_at_589_nm": 0.098, "abbe_number": null, "onset_of_direct_absorption_at_1_per_μm_eV": 2.71, "onset_above_band_gap_eV": 0.13, "onset_of_direct_absorption_at_10_per_μm_eV": 3.39, "direct_absorption_at_589_nm_per_μm": 0, "efficiency_of_an_ideal_solar_cell_0.5_μm_thick_by_direct_absorption_percent": 8.2}, "ground_state": {"method": "r²SCAN+rVV10", "program": "dft", "energy_above_hull_meV_per_atom": 0, "magnetic_order": "none"}, "notes_on_the_results": {"notes": ["Every transition is moved up by 0.38 eV, which makes the least direct gap 2.68 eV, as in HSE06. The band gap in HSE06 is 2.58 eV, and without phonons nothing is absorbed between the two.", "The transition across r²SCAN+rVV10's least direct gap, at a point near k = (0.39, 0, 0), is allowed: its Kane energy 2|p|²/m is 1.16 eV, as a mean over polarisations (2.4 along a, 0.00 along b and 1.1 along c). That is summed over the 2 transitions within about 0.03 eV of the lowest.", "Some polarisation reaches 1 per μm at 2.69 eV, and at 2.93 eV all of them do, a spread of 0.24 eV. By axis, it is first reached at 2.69 eV along a, 2.93 eV along b and 2.70 eV along c.", "Up to 10 eV, the mean ε₂, smoothed by 0.1 eV, has peaks of 8.0 at 3.8 eV, 8.8 at 4.8 eV and 4.5 at 7.5 eV.", "The mean index rises by 0.2092 from 656 to 486 nm, for an Abbe number of 7.2, which doesn't count, since the crystal absorbs at or near those wavelengths.", "Sunlight (AM1.5G) offers 5.3 mA/cm² above the band gap of 2.58 eV, of which a film 500 nm thick on a mirror, with no reflection at its front, absorbs 3.9 by direct transitions. With only the radiative loss of a perfect absorber with that gap, a film's efficiency would be 8.2%.", "Spin–orbit coupling, which is left out, narrows the least direct gap by 0.18 eV, and may move the onsets by as much.", "The remaining notes are on the crystal's structure and ground state.", "Learned potentials relaxed some other structures of this formula and put them higher, and DFT didn't calculate them, so one may still be lower.", "The ground state's band edges weren't searched for again with spin–orbit coupling, so its gap with that may be too wide."]}, "run_times": {"this_property": ["HSE06 single point with band energies (20 atoms, 10 k-points, bands at 9 k-points): 32 s on 32 vCPUs (AMD EPYC).", "r²SCAN+rVV10 single point with independent-particle optics (20 atoms, 30 k-points, 285 bands, k·p interpolation between the k-points): 3.3 min on 4 vCPUs (AMD EPYC).", "r²SCAN+rVV10 single point with independent-particle optics (20 atoms, 30 k-points, 1 k-point for the optics, 44 empty bands): 36 s on 16 vCPUs (AMD EPYC).", "Together these used 40 vCPU-minutes."]}}